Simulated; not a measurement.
{"formula": "Rh3Be5", "space_group": "Cmmm", "property": "relaxed structure and formation energy", "method": {"name": "r²SCAN", "program": "dft", "known_error": "On alloys and other crystals with few anions or none in our tests, it missed measured formation enthalpies by 0.05 eV per atom and volumes by 1.5% on average. Its competing phases and elements may have used any of our builds. Put on one zero, their energies agreed within 0.13 meV per atom in nine of ten, but about one magnetic run in fifty ended in another state."}, "notes": ["A learned potential took the relaxation's first steps, and DFT finished it. No distortion of lower symmetry was looked for, except any that an order of spins or orbitals brings, so the crystal may be unstable against one.", "The hull is built from a list of measured and predicted phases of these elements, in the same method. Most of those were relaxed by a learned potential and then loosely by DFT, which in a few left the potential's cell as it was.", "In our tests the cohesive energies of 22 transition metals missed by 0.4 eV per atom on average, and a compound carries its elements' errors in proportion.", "The states at the Fermi level are averaged over about 0.1 eV.", "A label such as Rh1 counts that element's sites, in the structure's order.", "The formation energy is relative to fcc Rh and hcp Be.", "Our list of phases has no other structure of this formula, so none was compared."], "values": {"formation_energy_eV_per_atom": -0.618, "energy_above_hull_meV_per_atom": 0, "cohesive_energy_eV_per_atom": 5.03, "band_gap_eV": 0.0, "states_at_fermi_level_per_eV_per_atom": 0.12, "unenhanced_sommerfeld_coefficient_mJ_per_K2_per_mol_of_atoms": 0.29, "density_g_per_cm3": 7.36, "volume_Å3_per_atom": 9.98, "magnetic_order": "none", "dimensions_of_bonding": 3, "is_polar": false, "nearest_neighbours_Å": {"Rh–Be": 2.27, "Be–Be": 2.32}, "neighbours": {"Rh1": "8 Be (4 at 2.27 and 4 at 2.32 Å) and 4 Rh at 2.82 Å", "Rh2": "10 Be at 2.29 to 2.51 Å and 4 Rh (2 at 2.82 and 2 at 2.86 Å)", "Be1": "8 Be (4 at 2.32 and 4 at 2.50 Å) and 4 Rh at 2.51 Å", "Be2": "6 Rh (2 at 2.32 and 4 at 2.39 Å) and 6 Be (2 at 2.32 and 4 at 2.67 Å)", "Be3": "6 Rh (2 at 2.27, 2 at 2.29 and 2 at 2.40 Å) and 7 Be (1 at 2.42, 2 at 2.50 and 4 at 2.67 Å)"}, "lowest_mixture_of_other_formulas": [{"formula": "RhBe2", "space_group": "Cmcm", "share_of_atoms": 0.5, "formation_energy_eV_per_atom": -0.588, "structure_is_from": "Alexandria"}, {"formula": "Rh5Be7", "space_group": "Immm", "share_of_atoms": 0.5, "formation_energy_eV_per_atom": -0.638, "structure_is_by_analogy": true}], "energy_above_that_mixture_meV_per_atom": -4}, "structure": {"cell": {"a": 5.642, "b": 7.391, "c": 3.829}, "sites": [["Rh", "2a", 0, 0, 0], ["Rh", "4j", 0, 0.2802, 0.5], ["Be", "2b", 0.5, 0, 0], ["Be", "4e", 0.25, 0.25, 0], ["Be", "4h", 0.2149, 0, 0.5]], "relaxed_in": "r²SCAN", "before_relaxation": {"source": "a calculated one from the Alexandria database", "space_group": "Cmmm", "cell": {"a": 5.696, "b": 7.417, "c": 3.849}, "sites": [["Rh", "2a", 0, 0, 0], ["Rh", "4j", 0, 0.2818, 0.5], ["Be", "2b", 0.5, 0, 0], ["Be", "4e", 0.25, 0.25, 0], ["Be", "4h", 0.2142, 0, 0.5]]}}, "notes_on_the_results": {"notes": ["The relaxed crystal is itself among the listed phases, one from Alexandria.", "No lower state came from starting with parallel spins."]}, "run_times": {"relaxation_and_ground_state": ["The learned potential PET-MAD, first guess at the structure, which DFT may not use (8 atoms): 10 s on 4 vCPUs (AMD EPYC).", "r²SCAN single point, 5 runs (8 atoms): from 6 s (448 k-points, spin-polarised, light settings) to 15 s (1,134 k-points) on 4 vCPUs, summing to 48 s.", "r²SCAN relaxation, 2 runs (8 atoms): 5 s (490 k-points, 7 steps) and 17 s (1,134 k-points, 4 steps) on 16 vCPUs.", "r²SCAN single point with band energies (8 atoms, 588 k-points, bands at 441 k-points): 8 s on 16 vCPUs (Intel Xeon).", "Together these used 12 vCPU-minutes."]}}